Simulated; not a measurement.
{"formula": "SrWO4", "space_group": "I4_1/a", "property": "relaxed structure and ground state", "method": {"name": "r²SCANh", "program": "dft", "in_general": "The crystal is relaxed with density functional theory in a plane-wave PAW code, using r²SCANh, a hybrid of r²SCAN with a tenth of exact exchange, with spin. DFT starts from a learned potential's guess (PET-MAD or PET-OMat) where that lies near the starting structure, and from the starting structure too where the guess goes far. A few collinear magnetic orders are tried wherever a moment survives, and the relaxation keeps the starting symmetry unless such an order lowers it. All this is at 0 K, for perfectly ordered crystals, without zero-point energy, spin–orbit coupling, a Hubbard U or long-range dispersion forces. Here r²SCAN relaxes each crystal first and searches its magnetic orders. r²SCANh then relaxes it again on a coarser k-mesh, and its energy is corrected to the usual mesh by the change that r²SCAN shows between the two. That leaves an error of about 2 meV per atom in an insulator, and up to 20 in a metal. Where both functionals give a crystal no moments and a gap of over 0.15 eV, and r²SCAN shows that the coarser mesh displaces its structure, that is corrected in the same way."}, "values": {"volume_Å3_per_atom": 14.59, "density_g_per_cm3": 6.36, "formation_energy_eV_per_atom": -2.868, "band_gap_eV": 5.9, "least_direct_gap_eV": 5.9, "magnetic_order": "none"}, "structure": {"origin_choice": 2, "cell": {"a": 5.423, "c": 11.91}, "sites": [["Sr", "4a", 0, 0.25, 0.125], ["W", "4b", 0, 0.25, 0.625], ["O", "16f", 0.1405, 0.0154, 0.7076]], "relaxed_in": "r²SCANh", "starting_structure": "a calculated one from the Materials Project", "before_relaxation": {"space_group": "I4_1/a", "origin_choice": 2, "cell": {"a": 5.44, "c": 11.94}, "sites": [["Sr", "4a", 0, 0.25, 0.125], ["W", "4b", 0, 0.25, 0.625], ["O", "16f", 0.1422, 0.0144, 0.708]]}}, "notes_on_the_results": {"notes": ["Relaxed SrWO₄: space group I4_1/a, 12 atoms in the primitive cell, 14.59 Å³ per atom, 6.36 g/cm³", "Neighbours: Sr has 8 O (4 at 2.57 and 4 at 2.62 Å) [SrO₈ triangular dodecahedron]. W has 4 O at 1.78 Å [WO₄ tetrahedron]. O has 1 W at 1.78 Å and 2 Sr at 2.57 and 2.62 Å. The shortest Sr–W distance is 3.83 Å.", "Formation energy: −2.868 eV per atom, from fcc Sr (space group Fm-3m, ferromagnetic in the lowest state that our search found in r²SCANh, unlike the real metal; the moments lower it by about 15 meV per atom), bcc W (space group Im-3m) and O₂ molecules.", "Magnetism: no moments.", "r²SCAN had relaxed the crystal to 14.66 Å³ per atom.", "Band gap (r²SCANh): 5.90 eV, direct, at Γ. On this structure r²SCAN's gap is 5.04 eV, and direct."]}, "run_times": {"this_calculation": ["r²SCAN single point, 4 runs (12 atoms): from 3 s (16 k-points) to 6 s (200 k-points) on 4 vCPUs (AMD EPYC), summing to 20 s.", "r²SCAN relaxation (12 atoms, 75 k-points, 5 steps): 6 s on 4 vCPUs (AMD EPYC).", "r²SCANh relaxation (12 atoms, 16 k-points, 4 steps): 23 s on 16 vCPUs (AMD EPYC).", "r²SCAN single point with band energies, 2 runs (12 atoms, 75 k-points): 4 s (bands at 3 k-points) and 6 s (bands at 49 k-points) on 4 vCPUs (AMD EPYC 9R45).", "r²SCANh single point with band energies (12 atoms, 32 k-points, bands at 1 k-point): 19 s on 16 vCPUs (Intel Xeon).", "Together these used 14 vCPU-minutes."]}}